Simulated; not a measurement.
{"formula": "Ba2TiOF6", "space_group": "Cc", "property": "point defect", "of": {"defect": "N on O's site"}, "method": {"name": "r²SCAN supercell at one k-point, searched from several starting structures in PBEsol, corrected for its size, and set against HSE06's band edges", "program": "VASP 6.6.1, with our DFT code for the band edges and the permittivity, and pydefect 0.10.1 for the correction", "known_error": "Twenty-four acceptors' levels were 0.26 eV from measured ones on average, and mostly too deep; formation energies were 0.5 eV off for Schottky and Frenkel pairs, nearly all in halides, and a like calculation of neutral oxygen vacancies was 0.8 eV off."}, "notes": ["Charges from +3 to −1 were calculated, in a supercell of 80 atoms whose images lie 11.4 Å apart. There, at one mean-value k-point, away from Γ, VASP relaxed 16 defect structures with PBEsol, and then, with r²SCAN, the best at each charge that the defect held. A relaxation stops, often at its first step in the second functional, once it is predicted to gain under 4 meV more in the first or 8 meV in the second, and that gain is counted. One that runs out of steps may have up to 50 meV left. The size correction (after Kumagai and Oba) uses a static permittivity of 10.6 to 13.0 by axis.", "Only the nearest neighbours are listed, so longer bonds may be left out.", "The remaining notes are on the crystal's structure and ground state.", "In a wide-gap oxide of Ti, V, Nb, Ta, Mo or W, the gap in r²SCAN is typically 0 to 15% below the measured edge of absorption, by our tests."], "caution": "Some of these results are doubtful; see the notes after them.", "values": {"stable_charges": null, "transition_levels": null, "formation_energy_with_fermi_level_at_valence_band_top_eV": null, "formation_energy_with_fermi_level_in_mid_gap_eV": null}, "structure": {"cell": {"a": 11.411, "b": 9.306, "c": 7.224, "beta": 126.73}, "sites": [["Ba", "4a", 0, 0.1203, 0], ["Ba", "4a", 0.2027, 0.3265, 0.655], ["Ti", "4a", 0.3767, 0.0063, 0.569], ["O", "4a", 0.3723, 0.0632, 0.7934], ["F", "4a", 0.0018, 0.1456, 0.3719], ["F", "4a", 0.0584, 0.4053, 0.1771], ["F", "4a", 0.1872, 0.0863, 0.8903], ["F", "4a", 0.2814, 0.1823, 0.3906], ["F", "4a", 0.3165, 0.4585, 0.0477], ["F", "4a", 0.4769, 0.1687, 0.209]], "relaxed_in": "r²SCAN", "starting_structure": "a measured one from the Crystallography Open Database"}, "ground_state": {"method": "r²SCAN", "program": "our DFT code", "energy_above_hull_meV_per_atom": 7, "magnetic_order": "none"}, "notes_on_the_results": {"notes": ["The band edges are HSE06's, by our DFT code, 5.9 eV apart. Aligned by the mean electrostatic potential, HSE06's valence-band top lies 0.86 eV below r²SCAN's, and its conduction-band bottom 0.58 eV above r²SCAN's, whose gap is 4.42 eV with the supercell's settings. Unless it is said below, a deep level stays put while those edges move, so its depth changes by that edge's shift.", "The defect's levels aren't settled, since at a charge of +3, +1 and −1 a run didn't finish or didn't settle.", "The study goes on without counting those runs of the defect, so none of the numbers below is settled. As the Fermi level rises through the gap, the defect's charge goes from +3 to +2, then 0, then −1. (+3/+2) lies 0.68 eV above the valence-band top and 5.19 eV below the conduction-band bottom. (+2/0) isn't settled: it comes out 2.50 eV above the valence-band top and 3.37 eV below the conduction-band bottom, but would move towards the trapped hole's level by as much as that one is too deep, divided by its change of charge. The crossing (+2/−1) doesn't depend on that, and lies 2.67 eV above the valence-band top. (0/−1) lies 3.00 eV above the valence-band top and 2.86 eV below the conduction-band bottom: its hole traps itself on and around one N (one with 2 Ba and 2 Ti neighbours). That comes from the closed shell's own orbital, counted from the band edge, which avoids the self-interaction that spreads such a carrier. This level moves with that edge, so HSE06's shift is no part of its depth.", "At a charge of −1, it has 2 Ti at 1.76 to 1.91 Å, where O had 2 Ti at 1.73 to 2.07 Å. At a charge of +2, with one unpaired electron and 78% of the atoms' spin on one N, it has 1 F at 1.43 Å and 1 Ti at 2.22 Å, where O had 2 Ti at 1.73 to 2.07 Å (of which 1 Ti is now 2.16 Å away), and lies 0.3 Å off the site, and one F atom has moved 1.3 Å towards the defect's site. At a charge of +3, it has 2 F at 1.41 to 1.53 Å and 1 Ti at 2.19 Å, where O had 2 Ti at 1.73 to 2.07 Å (of which 1 Ti is now 2.32 Å away), and lies 0.3 Å off the site, and one F atom has moved 1.4 Å towards the defect's site. At a charge of 0 the defect has the trapped hole. 54% of its orbital is on one N, with 24% on one Ti nearby. The N's 2 bonds to Ti, of 1.76 to 1.91 Å, lengthen by between 0.06 and 0.18 Å, and its 2 bonds to Ba, of 2.85 to 3.11 Å, lengthen by between 0.05 and 0.14 Å.", "Formation energy, not settled: 2.69 eV with the Fermi level in mid-gap (−2.98 eV at the valence-band top and −0.17 eV at the conduction-band bottom), under the conditions of growth that favour the defect most, with chemical potentials, counted from the elements at 0 K, of −1.03 eV for N and −3.79 eV for O, in equilibrium with N₂ gas at 1000 K and 1 bar, solid BaF₂ from the Materials Project, solid BaTiOF₄ from the Materials Project, solid TiN from the Materials Project and solid BaTiF₆ from the Materials Project. Where the energy is below zero, the defect would form until it had moved the Fermi level. These energies put the crystal 7 meV per atom above its competing phases of other formulas, which is within the functional's error, so it is taken as level with them, which narrows the chemical potentials' range or fixes them.", "At a charge of 0 the defect can capture an electron from the conduction-band bottom, which frees 2.86 eV. Its luminescence isn't settled, since its levels aren't, so these numbers are only for information. The atoms then move, by 2.9 amu^½ Å in mass-weighted distance, and give 1.49 eV to phonons, so the emission peaks at 1.37 eV. Of that relaxation, 0.55 eV is the correction for the cell's size, mostly for the ions' polarisation beyond it. The motion and its forces are only those within the cell. By the forces that set off that motion, the phonons' mean energy is 62 meV, and so the Huang–Rhys factor is 24. That makes the band 0.72 eV wide at half its height in the cold, and 0.78 eV at 300 K. The two states' parabolas cross 0.32 eV up, which is the classical barrier to capture without light. Any error in HSE06's gap passes into these energies.", "At a charge of +3, +1 and −1 at least one starting structure didn't settle, or rearranged the whole cell, and is left out."]}, "run_times": {"this_property": ["Our DFT code, r²SCAN single point (20 atoms, 32 k-points): 17 s on 4 vCPUs (AMD EPYC).", "Our DFT code, HSE06 single point with band energies (20 atoms, 18 k-points, bands at 2 k-points): 73 s on 16 vCPUs (AMD EPYC).", "Our DFT code, r²SCAN single point with band energies (20 atoms, 60 k-points, bands at 4 k-points): 47 s on 4 vCPUs (AMD EPYC).", "Our DFT code, r²SCAN DFPT Γ-point phonons, permittivity and Born charges with their ground state (20 atoms, 32 k-points, further k-points of its own for the field's response): 53 s on 16 vCPUs (AMD EPYC).", "pydefect, finite-size charge corrections, 19 runs: 2 to 3 s each on 4 vCPUs, summing to 40 s.", "Its runs, timed or not, include those on the perfect crystal, and any on an element, but not those behind its hull of competing phases."]}}